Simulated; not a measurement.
{"series": "On surfaces of HfO₂ that end in a halide, a metal atom takes 3 hfac in exchange for the surface's halide", "what_changes": "the face or the site", "about": "These values are gathered from the members' own records, and the series may have further members that aren't given here. A pair of members is compared in the methods that have both. The methods disagree on it if two put it in opposite orders, each by more than any stated margin, and it's otherwise too close to tell if one is within that margin. Signs are counted likewise. A percentage is null where the mean size is within the margin. Agreement between methods doesn't show that they're right.", "quantities": [{"quantity": "the energy to take up the last ligand from its acid, in eV", "methods_and_checks": ["A model of a step in thermal atomic layer etching. Materials and reagents are varied systematically, so this pair needn't be a known or workable etch. Each value is the energy of its equation's right side less the left, so a large positive one is a very unfavourable step. What isn't in square brackets is a gas. Each gas is the one written molecule, though some would condense or form dimers, as those of Al and Ga do strongly. Plane-wave PAW DFT, with no zero-point terms. Learned potentials proposed the structures, r²SCAN+rVV10 converged them, and any other method is a single point on those. RPBE has no dispersion term, so can put a state that dispersion binds, as it does a large adsorbed molecule, far too high. This sort missed our check against the temperatures at which chlorosilanes and TiCl₄ begin to etch fluoride powders, which tests only an order. Over 17 cases, the energy of an atom's whole removal from one flat face in r²SCAN+rVV10 put 28 of 38 like pairs (74%) in the measured order, where the mark was 75% and chance gives 50%. Those cases rest on seven slabs, and no other ligand or sort of surface was tested. With two or more ligands on the atom, one search alone can miss a far lower form. "], "members": [{"member": "amorphous HfO₂ with 6.7 F per nm²", "note": "[Hf with 2 hfac] + Hhfac → [Hf with 3 hfac] + HF. It starts from a rebuilt surface, 0.21 eV below the prepared one in r²SCAN+rVV10, in which the Hf atom has 5 F and 1 O as neighbours. An O and an F beside that atom have traded sites. With 2 hfac, 1 of the surface's own O has changed site. That state's energy includes this, on which the methods can differ much. With 3 hfac, 1 of the surface's own O has changed site. That state's energy includes this, on which the methods can differ much. hfac is hexafluoroacetylacetonate. By a learned potential, the surface with 3 hfac on its Hf atom and 3 F fewer is metastable by about 0.7 eV. The whole face can rebuild to a lower form. Its own record lists a doubt.", "r²SCAN+rVV10": -0.03, "HSE06-D3(BJ)": 0.05, "rev-vdW-DF2": 0.1, "RPBE": 0.96, "ωB97M-V": -0.03}, {"member": "chlorinated monoclinic HfO₂(-111), with 9.2 Cl per nm²", "note": "[Hf with 2 hfac] + Hhfac → [Hf with 3 hfac] + HCl. It starts from a rebuilt surface, 0.76 eV below the prepared one in r²SCAN+rVV10, in which the Hf atom has already come out onto the surface, 3.2 Å from its site, and has 5 Cl and 1 O as neighbours. Some O and Cl have also changed sites. With 3 hfac, the Hf atom has moved 2.6 Å from its place in the rebuilt surface, and is already partly removed. hfac is hexafluoroacetylacetonate. By a learned potential, the surface with 3 hfac on its Hf atom and 3 Cl fewer is metastable by about 0.2 eV. Its own record lists a doubt.", "r²SCAN+rVV10": -0.27, "HSE06-D3(BJ)": -0.01, "rev-vdW-DF2": -0.21, "RPBE": 0.05}, {"member": "fluorinated monoclinic HfO₂(-111), with 18.3 F per nm²", "note": "[Hf with 2 hfac] + Hhfac → [Hf with 3 hfac] + HF. It starts from a rebuilt surface, 1.19 eV below the prepared one in r²SCAN+rVV10, in which the Hf atom has already come out onto the surface, 6.3 Å from its site, and has 6 F as neighbours. An O and an F have also traded sites 8 Å from that atom, which gives 0.2 eV of that gain. With 2 hfac, 1 of the surface's own O has changed site. That state's energy includes this, on which the methods can differ much. With 3 hfac, 1 of the surface's own O has changed site. That state's energy includes this, on which the methods can differ much. With 3 hfac, the Hf atom has moved 6.5 Å from its place in the rebuilt surface. hfac is hexafluoroacetylacetonate. The whole face can rebuild to a lower form. Its own record lists a doubt.", "r²SCAN+rVV10": 0.01, "HSE06-D3(BJ)": 0.19, "rev-vdW-DF2": 0.19, "RPBE": 1.25, "ωB97M-V": -0.07}]}, {"quantity": "the energy for the atom to leave with its ligands, in eV", "methods_and_checks": ["A model of a step in thermal atomic layer etching. Materials and reagents are varied systematically, so this pair needn't be a known or workable etch. Each value is the energy of its equation's right side less the left, so a large positive one is a very unfavourable step. What isn't in square brackets is a gas. Each gas is the one written molecule, though some would condense or form dimers, as those of Al and Ga do strongly. Plane-wave PAW DFT, with no zero-point terms. Learned potentials proposed the structures, r²SCAN+rVV10 converged them, and any other method is a single point on those. RPBE has no dispersion term, so can put a state that dispersion binds, as it does a large adsorbed molecule, far too high. This sort missed our check against the temperatures at which chlorosilanes and TiCl₄ begin to etch fluoride powders, which tests only an order. Over 17 cases, the energy of an atom's whole removal from one flat face in r²SCAN+rVV10 put 28 of 38 like pairs (74%) in the measured order, where the mark was 75% and chance gives 50%. Those cases rest on seven slabs, and no other ligand or sort of surface was tested. With two or more ligands on the atom, one search alone can miss a far lower form. "], "members": [{"member": "amorphous HfO₂ with 6.7 F per nm²", "note": "[Hf with 3 hfac] → [vacancy] + HfF(hfac)₃. It starts from a rebuilt surface, 0.21 eV below the prepared one in r²SCAN+rVV10, in which the Hf atom has 5 F and 1 O as neighbours. An O and an F beside that atom have traded sites. With 3 hfac, 1 of the surface's own O has changed site. That state's energy includes this, on which the methods can differ much. Around the vacancy, 1 of the surface's own O has changed site. That state's energy includes this, on which the methods can differ much. By a learned potential, the surface with 3 hfac on its Hf atom and 3 F fewer is metastable by about 0.7 eV. The whole face can rebuild to a lower form. Its own record lists a doubt.", "r²SCAN+rVV10": 4.51, "HSE06-D3(BJ)": 4.09, "rev-vdW-DF2": 3.3, "RPBE": -0.38, "ωB97M-V": 4.67}, {"member": "chlorinated monoclinic HfO₂(-111), with 9.2 Cl per nm²", "note": "[Hf with 3 hfac] → [vacancy] + HfCl(hfac)₃. It starts from a rebuilt surface, 0.76 eV below the prepared one in r²SCAN+rVV10, in which the Hf atom has already come out onto the surface, 3.2 Å from its site, and has 5 Cl and 1 O as neighbours. Some O and Cl have also changed sites. With 3 hfac, the Hf atom has moved 2.6 Å from its place in the rebuilt surface, and is already partly removed. Around the vacancy, 1 of the surface's own O has changed site. That state's energy includes this, on which the methods can differ much. By a learned potential, the surface with 3 hfac on its Hf atom and 3 Cl fewer is metastable by about 0.2 eV. Its own record lists a doubt.", "r²SCAN+rVV10": 2.09, "HSE06-D3(BJ)": 2.03, "rev-vdW-DF2": 1.58, "RPBE": -1.0, "ωB97M-V": 2.26}, {"member": "fluorinated monoclinic HfO₂(-111), with 18.3 F per nm²", "note": "[Hf with 3 hfac] → [vacancy] + HfF(hfac)₃. It starts from a rebuilt surface, 1.19 eV below the prepared one in r²SCAN+rVV10, in which the Hf atom has already come out onto the surface, 6.3 Å from its site, and has 6 F as neighbours. An O and an F have also traded sites 8 Å from that atom, which gives 0.2 eV of that gain. With 3 hfac, 1 of the surface's own O has changed site. That state's energy includes this, on which the methods can differ much. With 3 hfac, the Hf atom has moved 6.5 Å from its place in the rebuilt surface. The whole face can rebuild to a lower form. Its own record lists a doubt.", "r²SCAN+rVV10": 3.44, "HSE06-D3(BJ)": 3.0, "rev-vdW-DF2": 2.37, "RPBE": -1.06, "ωB97M-V": 3.56}], "agreement": {"margin": 0.03, "all methods but RPBE": {"on_each_member's_sign": {"agree": 3, "disagree": 0}, "on_each_pair's_order": {"agree": 3, "disagree": 0}}, "all methods": {"on_each_member's_sign": {"agree": 0, "disagree": 3}, "on_each_pair's_order": {"agree": 2, "disagree": 1}}, "HSE06-D3(BJ) against r²SCAN+rVV10": {"on_each_member's_sign": {"agree": 3, "disagree": 0}, "on_each_pair's_order": {"agree": 3, "disagree": 0}, "mean_difference": -0.307, "mean_absolute_difference_as_percent_of_the_mean_size": 9.2, "mean_absolute_difference_in_changes_between_members_as_percent_of_their_mean_size": 15.7}, "rev-vdW-DF2 against r²SCAN+rVV10": {"on_each_member's_sign": {"agree": 3, "disagree": 0}, "on_each_pair's_order": {"agree": 3, "disagree": 0}, "mean_difference": -0.93, "mean_absolute_difference_as_percent_of_the_mean_size": 27.8, "mean_absolute_difference_in_changes_between_members_as_percent_of_their_mean_size": 28.9}, "ωB97M-V against r²SCAN+rVV10": {"on_each_member's_sign": {"agree": 3, "disagree": 0}, "on_each_pair's_order": {"agree": 3, "disagree": 0}, "mean_difference": 0.15, "mean_absolute_difference_as_percent_of_the_mean_size": 4.5, "mean_absolute_difference_in_changes_between_members_as_percent_of_their_mean_size": 2.1}, "RPBE against r²SCAN+rVV10": {"on_each_member's_sign": {"agree": 0, "disagree": 3}, "on_each_pair's_order": {"agree": 2, "disagree": 1}, "mean_difference": -4.16, "mean_absolute_difference_as_percent_of_the_mean_size": 124.3, "mean_absolute_difference_in_changes_between_members_as_percent_of_their_mean_size": 74.4}}}, {"quantity": "the energy of the whole removal from this site, in eV", "methods_and_checks": ["A model of a step in thermal atomic layer etching. Materials and reagents are varied systematically, so this pair needn't be a known or workable etch. Each value is the energy of its equation's right side less the left, so a large positive one is a very unfavourable step. What isn't in square brackets is a gas. Each gas is the one written molecule, though some would condense or form dimers, as those of Al and Ga do strongly. Plane-wave PAW DFT, with no zero-point terms. Learned potentials proposed the structures, r²SCAN+rVV10 converged them, and any other method is a single point on those. RPBE has no dispersion term, so can put a state that dispersion binds, as it does a large adsorbed molecule, far too high. This sort missed our check against the temperatures at which chlorosilanes and TiCl₄ begin to etch fluoride powders, which tests only an order. Over 17 cases, the energy of an atom's whole removal from one flat face in r²SCAN+rVV10 put 28 of 38 like pairs (74%) in the measured order, where the mark was 75% and chance gives 50%. Those cases rest on seven slabs, and no other ligand or sort of surface was tested. With two or more ligands on the atom, one search alone can miss a far lower form. "], "members": [{"member": "amorphous HfO₂ with 6.7 F per nm²", "note": "[surface] + 3 Hhfac → [vacancy] + HfF(hfac)₃ + 3 HF. It starts from a rebuilt surface, 0.21 eV below the prepared one in r²SCAN+rVV10, in which the Hf atom has 5 F and 1 O as neighbours. An O and an F beside that atom have traded sites. Around the vacancy, 1 of the surface's own O has changed site. That state's energy includes this, on which the methods can differ much. The whole face can rebuild to a lower form. Its own record lists a doubt.", "r²SCAN+rVV10": 3.92, "HSE06-D3(BJ)": 3.81, "rev-vdW-DF2": 3.38, "RPBE": 2.79, "ωB97M-V": 3.9}, {"member": "chlorinated monoclinic HfO₂(-111), with 9.2 Cl per nm²", "note": "[surface] + 3 Hhfac → [vacancy] + HfCl(hfac)₃ + 3 HCl. It starts from a rebuilt surface, 0.76 eV below the prepared one in r²SCAN+rVV10, in which the Hf atom has already come out onto the surface, 3.2 Å from its site, and has 5 Cl and 1 O as neighbours. Some O and Cl have also changed sites. Around the vacancy, 1 of the surface's own O has changed site. That state's energy includes this, on which the methods can differ much. Its own record lists a doubt.", "r²SCAN+rVV10": 1.21, "HSE06-D3(BJ)": 1.76, "rev-vdW-DF2": 1.04, "ωB97M-V": 1.27}, {"member": "fluorinated monoclinic HfO₂(-111), with 18.3 F per nm²", "note": "[surface] + 3 Hhfac → [vacancy] + HfF(hfac)₃ + 3 HF. It starts from a rebuilt surface, 1.19 eV below the prepared one in r²SCAN+rVV10, in which the Hf atom has already come out onto the surface, 6.3 Å from its site, and has 6 F as neighbours. An O and an F have also traded sites 8 Å from that atom, which gives 0.2 eV of that gain. The whole face can rebuild to a lower form. Its own record lists a doubt.", "r²SCAN+rVV10": 2.17, "HSE06-D3(BJ)": 2.13, "rev-vdW-DF2": 1.93, "RPBE": 1.85, "ωB97M-V": 2.1}]}]}